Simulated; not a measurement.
{"formula": "La2Ni7", "space_group": "R-3m", "property": "magnetic moments under pressure", "method": {"name": "r²SCAN, from cells of slightly less and more volume with the shape and atoms relaxed, at 0 K", "program": "dft", "known_error": "In our tests of r²SCAN on three strongly magnetic metals, the net moment's fall with pressure was within 12% of the measured one in two of them, but three times too small in YFe₂, and in 29 crystals whose d ln m/d ln V was 1 or more, another meta-GGA found no magnetic order in half, and typically differed by a factor of two in the rest."}, "notes": ["The remaining notes are on the crystal's structure and ground state.", "r²SCAN can give a metal moments that are too large, or that the real one lacks, and can choose the wrong order."], "caution": "The crystal's structure or ground state is in some doubt; see the notes after the results.", "structure": {"cell": {"a": 4.991, "c": 36.709}, "sites": [["La", "6c", 0, 0, 0.3539], ["La", "6c", 0, 0, 0.4494], ["Ni", "3a", 0, 0, 0], ["Ni", "6c", 0, 0, 0.1129], ["Ni", "6c", 0, 0, 0.2211], ["Ni", "9d", 0.5, 0, 0.5], ["Ni", "18h", 0.166, 0.834, 0.9413]], "relaxed_in": "r²SCAN", "starting_structure": "a calculated one from the Materials Project"}, "values": {"log_moment_slope_with_log_volume": 2.37, "hydrostatic_bulk_modulus_GPa": 130}, "ground_state": {"method": "r²SCAN", "program": "dft", "energy_above_hull_meV_per_atom": 0, "magnetic_order": "ferromagnetic", "kind_of_order_is_decided_in_this_method": false}, "notes_on_the_results": {"notes": ["With 2% less and more volume (steps of 0.02 in ln V), and the shape and atoms relaxed, in the same magnetic order, the pressure changes by +2.72 and −2.48 GPa, which is a bulk modulus of 130 GPa. Each 1% of volume changes a by 0.32% and c by 0.35%.", "The integral of the spin density's size, which is 0.26 μB per atom, changes by −4.49% when squeezed and by +4.99% when stretched, so d ln m/d ln V is 2.37. The net moment changes by −0.050 and +0.057 μB per formula unit.", "The remaining notes are on the crystal's structure and ground state.", "The magnetic order is undecided, since the lowest states are too close to rank with confidence."]}, "run_times": {"this_property": ["r²SCAN relaxation in a fixed cell, 5 runs (18 atoms, 432 k-points, spin-polarised): from 37 s to 76 s (both of those: 3 steps) on 16 vCPUs (AMD EPYC), summing to 4.6 min."]}}